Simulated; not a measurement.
{"fragment": "Zn(N(CH3)2)(C2H5)", "formula": "ZnC4H11N", "face": "Mo(110)", "about": "Part of a network of reactions for the thermal atomic layer deposition of Mo on itself. The slab was cut from the crystal at rev-vdW-DF2's lattice (a = 3.149 Å), and is 6.7 Å thick, with its lowest 50% of atoms held. In rev-vdW-DF2's tests of this slab with Cl, CO and an adatom, a finer k-mesh than the energies' moved an energy of adsorption by up to 0.03 eV (1.5%), a wider cell (where the site was the same) by 0.02 eV (0.8%), and more held layers by 0.02 eV (0.9%), where the percentages are of those energies' mean size. ", "method": "Plane-wave PAW DFT. rev-vdW-DF2 made the structures and vibrations, from starts that learned potentials proposed, and r²SCAN+rVV10, optB88-vdW and RPBE are single points on those structures. optB88-vdW is close kin to rev-vdW-DF2, so their agreement shows little, and RPBE has no dispersion, so it binds large fragments too weakly. A star marks what is adsorbed. Each fragment is alone in its cell on a clean face, where a film that grows is crowded and rough. Energies are electronic, with no zero-point energy unless they say so. The slab is Mo64, with its lowest 32 atoms held, in a cell of 1.12 nm² by 25 Å, with a dipole correction. Its k-mesh is 2×2 shifted for structures and 3×3 for energies, which are extrapolated from a Gaussian smearing of 0.2 eV. Each energy had a search for lower electronic states. rev-vdW-DF2's also tested for a magnet, and the other methods have spin only where it found one. Free molecules and solids were relaxed in rev-vdW-DF2 too, in cells and meshes of their own, and each method has one cutoff for them and the slab. Atoms count as bonded within 1.22 times the sum of their covalent radii plus 0.1 Å, and hollows of different stacking aren't told apart. Wavenumbers are with the slab held still, so by the reduced mass the stretch of a bond to one of its atoms is too low, by up to about half where that atom is much the lighter.", "search": "The learned potential PET-MAD relaxed 112 starts, which were made by docking it at random sites. It then tried 96 changes to the lowest. Another learned potential relaxed 144 more starts. DFT relaxed 5 of the proposed structures.", "known_errors": ["Against 9 binding energies of H, O and small molecules on Ru, Rh and Ir, derived from measurements, the mean absolute error was 0.33 eV (29% of the mean size) in rev-vdW-DF2, 0.49 (43%) in r²SCAN+rVV10, 0.33 (29%) in optB88-vdW and 0.29 (25%) in RPBE. In rev-vdW-DF2, all of them were too strong. RPBE's error is mostly that of NH₃ and two alkanes, which it binds too weakly or not at all. In rev-vdW-DF2, 7 differences between them of over 0.2 eV (0.61 on average) were 25% off, and 100% had the right sign. So rev-vdW-DF2 missed our pass mark (0.2 eV and 25%, with differences under 50% off and 85% right in sign). Trends between faces are barely tested. No measured case had a halogen, a precursor or a large ligand, or was on Mo or a compound.", "In all 26 whole reactions that were checked against tabulated enthalpies (of metal halides, carbonyls and RuO₄), all four methods put the way from the gaseous precursor to the film too far uphill, by a mean 1.6 to 1.9 eV a molecule (47% to 57% of the mean size). Their spread doesn't show this error, and how it's shared among the steps is unknown.", "A random 75 early fragments were searched again, about three times as hard and from another seed. In rev-vdW-DF2 that found a state over 0.1 eV lower (3% of a mean formation energy) in 6 of them, by at most 0.8 eV. The larger ones among them had had about 50 to 65 starts on PET-MAD, where later ones have 112."], "first_starts_that_became_something_else_on_PET-MAD": {"Zn(C2H5)* + N(CH3)2*": 12, "Zn(N(CH3)2)* + C2H5*": 7, "Zn* + N(CH3)2* + C2H5*": 2}, "adsorption_energy_eV": {"reaction": "Zn(N(CH3)2)(C2H5)(g) → Zn(N(CH3)2)(C2H5)*", "rev-vdW-DF2": -2.68, "r²SCAN+rVV10": -2.98, "optB88-vdW": -2.76, "RPBE": -1.37, "range": "1.61 eV, 66% of their mean size (0.30 eV without RPBE)", "signs": "agree"}, "formation_energy_eV": {"reaction": "Zn(solid) + 4 CH4(g) + NH3(g) → Zn(N(CH3)2)(C2H5)* + 4 H2(g)", "rev-vdW-DF2": 1.8, "r²SCAN+rVV10": 2.09, "optB88-vdW": 1.65, "RPBE": 3.4, "range": "1.75 eV, 78% of their mean size (0.44 eV without RPBE)", "signs": "agree"}, "desorption": {"about": "Whole, by detailed balance with an ideal gas, assuming that every collision sticks with no barrier, on 15 sites a nm². It may react sooner. The adsorbate's atoms vibrate harmonically on a rigid slab, with imaginary modes and those under 50 cm⁻¹ raised to that, which understates the entropy of what is loosely bound.", "°C": [200, 300, 400], "rev-vdW-DF2_zero_point_change_on_adsorbing_eV": -0.01, "free_energy_of_adsorption_at_10_Pa_eV": {"rev-vdW-DF2": [-1.34, -1.08, -0.81], "r²SCAN+rVV10": [-1.65, -1.38, -1.11], "optB88-vdW": [-1.43, -1.16, -0.9], "RPBE": [-0.04, 0.23, 0.5]}, "log10_rate_constant_per_s": {"rev-vdW-DF2": [-10.5, -5.7, -2.3], "r²SCAN+rVV10": [-13.7, -8.3, -4.6], "optB88-vdW": [-11.4, -6.4, -2.9], "RPBE": [3.4, 5.8, 7.5], "range": [17.1, 14.1, 12.1], "range_without_RPBE": [3.2, 2.6, 2.3]}}, "in_rev-vdW-DF2": {"bonded": "Zn to 4 Mo; N to 1 Mo", "bonds_to_the_slab_Å": {"Zn1–Mo(s)": [2.76, 2.76, 2.88, 3.14], "N13–Mo(s)": [2.07]}, "own_bonds_Å": {"Zn1–C2": 1.98, "C2–C5": 1.53, "Zn1–N13": 2.36, "C9–N13": 1.47, "N13–C14": 1.47}, "bader_charge_e": -0.4, "bader_charges_e": {"Zn1": 0.36, "C2": -0.26, "C5": 0.04, "C9": 0.3, "N13": -1.06, "C14": 0.3}, "work_function_eV": {"clean": 4.84, "with_it": 4.41}, "d_band_centre_of_the_bonded_atoms_when_clean_eV": -0.21, "largest_move_of_a_slab_atom_Å": 0.26, "wavenumbers_cm-1": "25 40 46 57 60 82 107 124 129 189 211 221 225 259 291 322 482 512 581 887 902 922 991 996 1050 1092 1102 1116 1181 1208 1358 1366 1387 1397 1397 1416 1418 1434 1439 1446 2857 2861 2904 2917 2921 2922 2957 2959 2966 2967 2980", "poses_and_their_eV_above_it_on_the_structures_mesh": [["Zn to 4 Mo; N to 1 Mo", 0.0], ["Zn to 3 Mo; N to 1 Mo", 0.06], ["Zn to 3 Mo; N to 1 Mo", 0.08]], "structure_Å": "Zn1 0.00 0.00 2.20; C2 0.56 -0.39 4.06; H3 0.69 0.58 4.57; H4 -0.28 -0.91 4.55; C5 1.84 -1.23 4.14; H6 2.69 -0.72 3.65; H7 2.14 -1.44 5.18; H8 1.72 -2.20 3.63; C9 -2.92 0.59 3.09; H10 -3.09 -0.40 2.63; H11 -3.88 1.13 3.14; H12 -2.56 0.43 4.13; N13 -1.93 1.35 2.31; C14 -1.55 2.54 3.09; H15 -2.40 3.26 3.14; H16 -1.29 2.26 4.13; H17 -0.69 3.05 2.63; Mo(s) 1.86 -1.32 0.04; Mo(s) 0.99 1.28 -0.04; Mo(s) -0.89 -1.36 -0.04; Mo(s) -1.74 1.22 0.26"}, "run_times": ["a search for a fragment's poses with the learned potential PET-MAD (81 atoms): 680 s on 16 vCPUs (AMD EPYC).", "relaxations with a learned potential, and not DFT (81 atoms): 35 s on one shared H100.", "rev-vdW-DF2 relaxation of a slab, 6 runs (64 to 81 atoms): 29 to 515 s each on 16 vCPUs (AMD EPYC, Intel Xeon).", "rev-vdW-DF2 single point on a slab, with a search for lower electronic states, 4 runs (64 to 81 atoms): 20 to 528 s each on 16 vCPUs (AMD EPYC).", "r²SCAN+rVV10 single point on a slab, with a search for lower electronic states, 2 runs (64 to 81 atoms): 166 to 275 s each on 16 vCPUs (AMD EPYC).", "optB88-vdW single point on a slab, with a search for lower electronic states, 2 runs (64 to 81 atoms): 41 to 78 s each on 16 vCPUs (AMD EPYC).", "RPBE single point on a slab, with a search for lower electronic states, 2 runs (64 to 81 atoms): 45 to 68 s each on 16 vCPUs (AMD EPYC).", "rev-vdW-DF2 force constants of an adsorbate by finite differences in the DFT code, 3 runs (81 atoms): 843 to 893 s each on 16 vCPUs (AMD EPYC)."]}